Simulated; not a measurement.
{"formula": "Bi4As3S", "space_group": "Pm", "property": "surface energy and work function", "of": {"face": "(0 0 1)", "terminations": ["Bi, with 2 As at 1.70 Å beneath it as cut", "Bi, with AsS at 1.55 Å beneath it as cut"]}, "method": {"name": "r²SCAN+rVV10 on a slab", "program": "dft", "known_error": "In our r²SCAN tests, work functions were 0.2 eV too low on average and up to 0.7 (37 faces of 16 crystals), and five elements' mean surface energies within 21% of measurement; compounds' are untested."}, "notes": ["The surface stress is rough: in our test on one face of a metal, it went from 0.8 to 1.9 N/m with the mesh and the thickness.", "The cut parts a slightly buckled plane of atoms, and a face that ends in the whole plane can have very different values.", "The cut breaks 12.5 Bi–As (2.85 to 3.18 Å) and 6.3 Bi–S (2.84 Å) bonds per nm², for the two new faces together.", "The slab's two sides differ, so its energy and stress are their means, and any pair of numbers is in the order of the terminations.", "The slab is bare and stoichiometric. A learned potential (PET-OMat) chose its cut and starting positions, from which r²SCAN+rVV10 relaxed it, with its middle held. A reconstruction may have been missed, and no other thickness was tried.", "The values leave out spin–orbit coupling."], "values": {"mean_surface_energy_J_per_m2": 0.52, "work_function_eV": [3.77, 3.68], "mean_tensile_surface_stress_averaged_over_directions_N_per_m": 1.1, "outer_atoms_move_out_from_slab_middle_A": [{"Bi": 0.05}, {"Bi": -0.24}]}, "structure": {"cell": {"a": 7.36, "b": 4.334, "c": 7.211, "beta": 110.33}, "sites": [["Bi", "1a", 0, 0, 0], ["Bi", "1a", 0.4951, 0, 0.4957], ["Bi", "1b", 0.0046, 0.5, 0.5115], ["Bi", "1b", 0.5029, 0.5, 0.012], ["As", "1a", 0.214, 0, 0.7456], ["As", "1a", 0.7135, 0, 0.2454], ["As", "1b", 0.2118, 0.5, 0.2425], ["S", "1b", 0.6937, 0.5, 0.736]], "relaxed_in": "r²SCAN+rVV10", "starting_structure": "a calculated one from the Alexandria database", "slab": {"atoms": 32, "thickness_A": 13.5, "surface_cell": {"a": 8.67, "b": 8.54, "gamma": 59.5}}}, "ground_state": {"method": "r²SCAN+rVV10", "program": "dft", "energy_above_hull_meV_per_atom": 73, "magnetic_order": "none"}, "notes_on_the_results": {"notes": ["Relaxing forms new Bi–Bi bonds of 3.06 Å, and doubles the face's cell."]}, "run_times": {"this_property": ["The learned potential PET-OMat, first guess at the structure, which DFT may not use (8 atoms): 7 s on 4 vCPUs (AMD EPYC).", "The learned potential PET-OMat, screening and relaxations of candidate slabs, 3 runs (at most 112 atoms): from 51 s (1 face) to 2.4 min (13 faces) on 16 vCPUs (Intel Xeon), summing to 4.2 min.", "r²SCAN+rVV10 relaxation in a fixed cell, 5 runs (cell with vacuum): from 15 s (16 atoms, 45 k-points, 6 steps) to 74 s (24 atoms, 45 k-points, 12 steps) on 16 vCPUs, summing to 3.2 min.", "r²SCAN+rVV10 single point, 8 runs: from 30 s (24 atoms, 91 k-points, cell with vacuum) to 2.0 min (16 atoms, 490 k-points) on 16 vCPUs, summing to 10 min.", "Together these used 4.7 vCPU-hours.", "These runs were for 5 cuts of its faces together."]}}